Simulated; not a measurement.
{"formula": "Mo5CrSi2", "space_group": "P-4m2", "property": "magnetocrystalline anisotropy and orbital moments", "method": {"name": "r²SCAN with spin–orbit coupling, in the projected form, by second variation, summed by tetrahedra", "program": "dft", "known_error": "On 20 ferromagnetic metals in our tests, given their measured structures and orders, it had the measured easy direction for 16 and the anisotropy constant within a factor of two for 10, but another order can reverse its sign. r²SCAN has no unique form for spins that can tilt. On 60 random magnets with small cells, in the DFT code but with smearing, older PAW data and coarser k-meshes, the spin–orbit part in its multicollinear form, which we trust less, differed from the projected form's by a median of 21%, and had the other sign for 6. In the projected form, second variation came within 10% of self-consistent runs for 56 of the 58 of those that had both."}, "notes": ["The anisotropy is for 0 K, and includes the dipolar energy. We haven't tested the orbital moments against measurements.", "An element's sites are numbered as they come in the structure.", "The remaining notes are on the crystal's structure and ground state.", "r²SCAN puts the magnetic metals Cr, Fe and Co too low in energy beside many of their compounds, so one that has been made can seem unstable, most of all where that element is among its competing phases.", "r²SCAN can give a metal moments that are too large, or that the real one lacks, and can choose the wrong order."], "structure": {"cell": {"a": 4.866, "c": 4.782}, "sites": [["Mo", "1a", 0, 0, 0], ["Mo", "4k", 0.2485, 0.5, 0.2494], ["Cr", "1d", 0, 0, 0.5], ["Si", "2g", 0, 0.5, 0.7435]], "relaxed_in": "r²SCAN", "starting_structure": "a calculated one from the Open Quantum Materials Database"}, "values": {"anisotropy_constant_MJ_per_m3": 0.22, "anisotropy_energy_meV_per_magnetic_atom": 0.16, "easy_axis": "c", "direction_is_clear_of_the_k_point_error": true, "spin_magnetisation_T": 0.07, "orbital_moments_μB": {"spins along c": {"Mo1": 0.0, "Mo2": -0.001, "Cr": 0.008}, "spins along a": {"Mo1": 0.003, "Mo2": 0.002, "Cr": 0.0}}}, "ground_state": {"method": "r²SCAN", "program": "dft", "energy_above_hull_meV_per_atom": 41, "magnetic_order": "ferromagnetic"}, "notes_on_the_results": {"notes": ["Spin–orbit coupling is added to the collinear state by second variation. In r²SCAN the spin moments within atomic spheres are Mo1 −0.27, Mo2 −0.04, Cr 1.29 μB.", "The easy axis is c. Spins at right angles to it, along a, cost 0.158 meV per magnetic atom more, so K = 0.224 MJ/m³, to within about 0.031 from the k-points and how they are summed.", "In meV per magnetic atom, the energy along a less that along c is made of +0.161 from spin–orbit coupling in second variation with smearing, +0.006 from removing the smearing and −0.009 from the dipolar fields between the atoms (without a sample's shape). Half the change in each element's spin–orbit energy is Mo +0.151, Cr +0.011, Si −0.001. That splits what two elements cause together equally between them, and would add up to the first part if second order were exact.", "Orbital moments are means over a site's atoms, projected on orthogonalised (Löwdin) atomic orbitals, in second variation, and positive where parallel to the atom's spin.", "The anisotropy field 2|K|/M would be 7.7 T and the hardness 7.22, but no field, magnetic hardness or energy product is given as a value where μ₀M is under 0.2 T.", "The dipolar part is summed over the spin density of the run without spin–orbit coupling. It leaves out each atom's field on itself, taking an atom to be all the points that lie nearest to it. With touching spheres as the atoms, it would be −0.010 meV per magnetic atom, in place of −0.009.", "In its projected form, r²SCAN sees the spin density only along the direction that is being tested, so a tilt of the spins away from that direction has no exchange field.", "The finest k-mesh has 11,664 points. The directions' energies are summed on it by tetrahedra, which have no smearing but converge more slowly with the k-mesh. The density, the spin and orbital moments and the elements' shares have a Gaussian smearing of 0.1 eV. The PAW data and the cutoff, of 528 eV, are the defaults of the DFT code."]}, "run_times": {"this_property": ["r²SCAN single point (8 atoms, 432 k-points, spin-polarised): 32 s on 4 vCPUs (Intel Xeon).", "NumPy and SciPy, dipolar sum over the spin density: 4 s on 4 vCPUs (Intel Xeon).", "r²SCAN single point with force-theorem magnetic anisotropy, continued from the converged state, 2 runs (8 atoms, 432 k-points, spin-polarised): 3.8 min (3,456-point k-mesh for the non-self-consistent bands) and 8.9 min (11,664-point k-mesh for the non-self-consistent bands) on 4 vCPUs (Intel Xeon).", "Together these used 53 vCPU-minutes."]}}